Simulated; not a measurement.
{"formula": "GaGeO3", "space_group": "P-31m", "property": "point defect", "of": {"defect": "Cl on O's site"}, "method": {"name": "r²SCAN supercell at one k-point, searched from several starting structures in PBEsol, relaxed in VASP, given its energies by single points in our DFT code, corrected for its size, and set against HSE06's band edges", "program": "VASP 6.6.1 for the supercells' structures, with our DFT code for their energies, our DFT code for the band edges and the permittivity, and pydefect 0.10.1 for the correction", "known_error": "Twenty donors' levels were 0.15 eV from measured ones on average, but the seven deeper than 0.1 eV were 0.4 off and the worst 1.4; formation energies were 0.5 eV off for Schottky and Frenkel pairs, nearly all in halides, and a like calculation of neutral oxygen vacancies was 0.8 eV off. All those tests but the oxygen vacancies' had VASP's energies for the supercells, and not our DFT code's. The cells weren't relaxed again in our DFT code, which would usually change the energies only slightly."}, "notes": ["Charges from +1 to −1 were calculated, in a supercell of 80 atoms whose images lie 9.9 Å apart. There, at one mean-value k-point, away from Γ, VASP relaxed twelve defect structures with PBEsol, and then, with r²SCAN, the best at each charge that the defect held. A relaxation stops, often at its first step in the second functional, once it is predicted to gain under 4 meV more in the first or 8 meV in the second, and that gain is counted. One that runs out of steps may have up to 50 meV left. The size correction (after Kumagai and Oba) uses a static permittivity of 8.2 to 11.0 by axis.", "The remaining notes are on the crystal's structure and ground state.", "The gap in r²SCAN is typically 20 to 30% too narrow, by our tests."], "caution": "Some of these results are doubtful; see the notes after them.", "values": {"host_band_gap_eV": 3.93, "stable_charges": null, "transition_levels": [{"charges": "+1/0", "above_valence_band_eV": null, "below_conduction_band_eV": null}, {"charges": "0/-1", "above_valence_band_eV": null, "below_conduction_band_eV": null}], "formation_energy_with_fermi_level_at_valence_band_top_eV": {"+1": -1.05, "0": null, "-1": 5.71}, "formation_energy_with_fermi_level_in_mid_gap_eV": 0.92, "growth_for_these_energies": {"favours_the_defect": "most", "chemical_potentials_from_elements_at_0_K_eV": {"Cl": -1.42, "O": -2.73}, "in_equilibrium_with": ["the phases into which the crystal would decompose, in its place", "elemental Ge", "solid Ga₂O₃ from the Materials Project", "solid GeO₂ from the Materials Project", "solid GaOCl from the Materials Project"]}, "unpaired_electrons": {"+1": 0, "0": 1, "-1": 0}}, "structure": {"cell": {"a": 4.956, "c": 5.845}, "sites": [["Ga", "2c", "1/3", "2/3", 0], ["Ge", "2e", 0, 0, 0.2933], ["O", "6k", 0.3378, 0, 0.1868]], "relaxed_in": "r²SCAN", "starting_structure": "a calculated one from the Alexandria database"}, "ground_state": {"method": "r²SCAN", "program": "our DFT code", "energy_above_hull_meV_per_atom": 44, "magnetic_order": "none"}, "notes_on_the_results": {"notes": ["Aligned by the mean electrostatic potential, HSE06's valence-band top lies 0.60 eV below r²SCAN's, and its conduction-band bottom 0.32 eV above r²SCAN's, whose gap is 3.01 eV with the supercell's settings. Unless it is said below, a deep level stays put while those edges move, so its depth changes by that edge's shift.", "The formation energies and levels are from single points in our DFT code with r²SCAN, at the same k-point, on the structures that VASP relaxed: the perfect cell's and the defect's at charges of +1, 0 and −1, and also as the trapped electron distorts it. The elements' energies are our DFT code's too, as the chemical potentials are. The structures, the spins, the orbitals that decide which states count and the relaxation that follows a capture are VASP's. So are r²SCAN's own gap and band edges above.", "The charges' crossing (+1/−1) lies 3.38 eV above the valence-band top.", "At a charge of +1, it has 1 Ge at 2.27 Å and 2 Ga at 2.54 Å, where O had 1 Ge at 1.79 Å and 2 Ga at 1.97 Å, and lies 0.7 Å off the site. At a charge of −1, it has 2 Ga at 2.33 Å, where O had 1 Ge at 1.79 Å and 2 Ga at 1.97 Å (of which 1 Ge is now 3.37 Å away), and lies 0.5 Å off the site, and one Ge atom has moved 1.7 Å away from the defect's site. At a charge of 0 the defect has the localised electron. It is shared by two Ge that were already bonded, and hold 30% and 22% of its orbital. Their bond lengthens from 2.35 to 2.45 Å. The first Ge's 2 bonds to O, of 1.76 Å, lengthen by 0.06 Å, and its bond to Cl, of 2.27 Å, lengthens by 0.82 Å. A bond breaks between one Cl and one Ge, which part from 2.27 to 3.09 Å.", "These energies put the crystal 44 meV per atom above its competing phases of other formulas, so it is taken as level with them, which narrows the chemical potentials' range or fixes them.", "The following capture's numbers are only for information, and aren't settled, since the energy of one of its two charges isn't. At a charge of 0 the defect can capture a hole from the valence-band top, which frees 3.12 eV. The atoms then move, by 9.0 amu^½ Å in mass-weighted distance, and give 1.54 eV to phonons, so the emission peaks at 1.58 eV. Of that relaxation, 0.23 eV is the correction for the cell's size, mostly for the ions' polarisation beyond it. The motion and its forces are only those within the cell. By the forces that set off that motion, the phonons' mean energy is 46 meV, and so the Huang–Rhys factor is 34. That makes the band 0.62 eV wide at half its height in the cold, and 0.74 eV at 300 K. The two states' parabolas cross 0.41 eV up, which is the classical barrier to capture without light. Any error in HSE06's gap passes into these energies.", "At a charge of 0 the electron is loosely trapped. In our tests such ones came out up to 1.1 eV deeper than in HSE06, so that charge's energy and levels aren't settled.", "These numbers aren't settled, and are only for information. The charges that came out stable are +1, 0 and −1. With the Fermi level at the valence-band top, the formation energy came out at 2.08 eV at a charge of 0. A localised carrier's energy is from an orbital of the distorted cell without it, and moves with its band edge from r²SCAN to HSE06. Counted from the valence-band top, the runs put the level (+1/0) at 3.12 eV and the level (0/−1) at 3.63 eV.", "Cl₂ and O₂ are taken as no richer than at 1000 K and 1 bar, and all else is at 0 K. With the Fermi level less than 1.05 eV above the valence-band top its energy is below zero, so it would form until it had pushed the Fermi level back. The supercell's shape and volume were held, and the strain around this Cl reaches its images, so the formation energies may be too high or too low.", "Only the nearest neighbours are listed, so longer bonds may be left out. HSE06 often makes so wide a gap too narrow, by a few tenths of an eV or, in the widest, by over 2 eV, so levels may lie further from one edge or both than is given, and one just inside the true gap may be missed. The edges' error also passes into the formation energies of charged states, and of those with a shallow or localised carrier."]}, "run_times": {"this_property": ["Our DFT code, r²SCAN single point, 6 runs: from 6 s (10 atoms, 81 k-points) to 96 s (80 atoms, 1 k-point, spin-polarised) on 4 vCPUs (Intel Xeon), summing to 5.4 min.", "Our DFT code, HSE06 single point with band energies (10 atoms, 81 k-points, bands at 2 k-points): 30 s on 16 vCPUs (AMD EPYC).", "Our DFT code, r²SCAN single point with band energies (10 atoms, 180 k-points, bands at 4 k-points): 7 s on 4 vCPUs (AMD EPYC).", "Our DFT code, r²SCAN DFPT Γ-point phonons, permittivity and Born charges with their ground state (10 atoms, 81 k-points, further k-points of its own for the field's response): 43 s on 4 vCPUs (AMD EPYC 9R45).", "pydefect, finite-size charge corrections, 18 runs: 2 to 3 s each on 4 vCPUs, summing to 43 s.", "Our DFT code, r²SCAN single point with band energies (10 atoms, 180 k-points, bands at 18 k-points): 13 s on 4 vCPUs (Intel Xeon).", "Its runs, timed or not, include those on the perfect crystal, and any on an element, but not those behind its hull of competing phases."]}}